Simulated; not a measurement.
{"formula": "Nd2AlO3N", "space_group": "I4mm", "property": "lattice thermal conductivity", "of": {"temperature_K": 300}, "method": {"name": "the phonons' Boltzmann equation with three-phonon, four-phonon and isotope scattering, and wave-like tunnelling between branches, on forces from r²SCAN", "program": "Our DFT code, phono3py 4.13 and FourPhonon 1.3, with our own scripts for the force constants", "known_error": "In our test of r²SCAN near 300 K on 44 crystals that are bonded in three dimensions, it lay typically 13% above single crystals' measured values and 50% above polycrystals', and one in ten was off by a factor of 2."}, "notes": ["The conductivity is a mean over directions, for the perfect lattice as it is at 0 K, whether or not that survives to this temperature.", "The force constants were fitted to the forces in 148 randomly displaced supercells, with Born charges found by perturbation theory in our DFT code with r²SCAN.", "The strongest bonds set the cubic forces' share, which says little of a loosely held atom.", "The carriers' medians are weighted by the heat that each mode carries, and that of the free path needn't be the product of the other two. These medians follow whichever modes still carry the heat, so more scattering can raise them.", "Branches are counted from the lowest at each wavevector.", "The phonons' mesh has 1,690 wavevectors, and a listed mode's share of the heat is that of all its equivalent wavevectors together. The modes nearest Γ also stand for the longer waves that the mesh misses, so their shares, and those of the lowest frequencies, depend on the mesh.", "Tunnelling between branches is in the conductivity, and is left out of the shares of the heat and of the medians.", "The 4f levels of Nd, which scatter phonons and hold heat in a real crystal, are left out.", "An element's sites are numbered in the order in which the structure lists them.", "Wavevectors q are in the reciprocal axes of the conventional cell.", "Our tests of these vibrations against measurement had no crystal with a partly filled 4f shell in the core.", "The remaining notes are on the crystal's structure and ground state.", "Nd is calculated as trivalent, with its 4f electrons held in the core, so their moment and levels are left out. Its PAW file is pslibrary's, regenerated with an added f projector that was set by agreement with VASP.", "The gap in r²SCAN is typically 20 to 30% too narrow, by our tests."], "structure": {"cell": {"a": 3.711, "c": 12.541}, "sites": [["Nd", "2a", 0, 0, 0], ["Nd", "2a", 0, 0, 0.2881], ["Al", "2a", 0, 0, 0.6504], ["O", "2a", 0, 0, 0.4788], ["O", "4b", 0, 0.5, 0.1382], ["N", "2a", 0, 0, 0.811]], "relaxed_in": "r²SCAN", "starting_structure": "a measured one from the Crystallography Open Database"}, "values": {"conductivity_W_per_m_K": 8.7, "conductivity_by_axis_W_per_m_K": {"a": 9.2, "b": 9.2, "c": 7.7}, "isotopically_pure_conductivity_W_per_m_K": 8.8, "conductivity_in_100_nm_grains_W_per_m_K": 5.8, "conductivity_by_axis_within_one_100_nm_grain_W_per_m_K": {"a": 6.2, "b": 6.2, "c": 4.8}, "frequency_below_which_heat_is_carried_in_100_nm_grains_cm-1": {"50%": 119, "90%": 461}, "percent_of_heat_by_the_lowest_three_branches_in_100_nm_grains": 49, "lattice_thermal_diffusivity_mm2_per_s": 3.3, "isochoric_heat_capacity_MJ_per_m3_K": 2.61, "heat_carriers": {"median_free_path_nm": 39, "median_speed_km_per_s": 3.6, "median_lifetime_ps": 11, "percent_of_heat_capacity_that_carries_half_the_heat": 0.89}, "frequency_below_which_heat_is_carried_cm-1": {"50%": 76, "90%": 415}, "percent_of_heat_by_frequency_cm-1": {"0 to 50": 29, "50 to 100": 34, "100 to 150": 11, "150 to 200": 5, "200 to 250": 4, "250 to 300": 3, "300 to 350": 2, "350 to 400": 3, "400 to 450": 4, "450 to 500": 3, "over 500": 4}, "percent_of_heat_by_branch": {"1": 20, "2": 25, "3": 21, "4": 2, "5": 8, "6": 2, "7 to 21": 23}, "modes_that_carry_the_most_heat": [{"branch": 3, "at": "q = (1/13, 0, 1/5)", "equivalent_wavevectors": 8, "frequency_cm-1": 61, "speed_km_per_s": 6.7, "lifetime_ps": 26, "percent_of_heat": 5.2}, {"branch": 3, "at": "q = (1/13, 0, 0)", "equivalent_wavevectors": 4, "frequency_cm-1": 46, "speed_km_per_s": 6.5, "lifetime_ps": 38, "percent_of_heat": 4.5}, {"branch": 2, "at": "q = (1/13, 0, 0)", "equivalent_wavevectors": 4, "frequency_cm-1": 30, "speed_km_per_s": 4.2, "lifetime_ps": 70, "percent_of_heat": 3.5}, {"branch": 1, "at": "q = (1/13, 0, 0)", "equivalent_wavevectors": 4, "frequency_cm-1": 29, "speed_km_per_s": 4.0, "lifetime_ps": 63, "percent_of_heat": 2.8}, {"branch": 2, "at": "q = (1/13, 0, 1/5)", "equivalent_wavevectors": 8, "frequency_cm-1": 36, "speed_km_per_s": 3.9, "lifetime_ps": 41, "percent_of_heat": 2.7}, {"branch": 2, "at": "q = (0, 0, 1/5)", "equivalent_wavevectors": 2, "frequency_cm-1": 22, "speed_km_per_s": 4.2, "lifetime_ps": 120, "percent_of_heat": 2.0}, {"branch": 1, "at": "q = (0, 0, 1/5)", "equivalent_wavevectors": 2, "frequency_cm-1": 22, "speed_km_per_s": 4.2, "lifetime_ps": 120, "percent_of_heat": 2.0}, {"branch": 1, "at": "q = (1/13, 0, 1/5)", "equivalent_wavevectors": 8, "frequency_cm-1": 31, "speed_km_per_s": 3.5, "lifetime_ps": 36, "percent_of_heat": 1.9}], "heat_capacity_weighted_anharmonic_linewidth_percent_of_frequency": 2.3, "cubic_forces_at_classical_thermal_displacements_percent_of_harmonic": 11, "four_phonon_percent_of_heat_carrying_phonons_scattering": 8, "tunnelling_percent_of_conductivity": 4}, "ground_state": {"method": "r²SCAN", "program": "our DFT code", "energy_above_hull_meV_per_atom": 22, "magnetic_order_without_4f_moments": "none"}, "notes_on_the_results": {"notes": ["The conductivity would be 9% higher without four-phonon scattering, and 1% lower in the relaxation-time approximation.", "Our own correction for the longest sound waves, which phono3py's mesh samples poorly, gives 12% of the conductivity.", "The grains' walls are taken to scatter every phonon. The conductivity in grains includes 0.39 W/(m K) of tunnelling, which was calculated again with the walls' scattering added to the modes' widths. The values by axis within one grain include tunnelling.", "Tunnelling isn't calculated again for the mean values without four-phonon scattering and with one isotope of each element, but is held at 0.38 W/(m K).", "By the fitted force constants, the lowest optical mode at Γ is 110 cm⁻¹, moving the atoms mostly perpendicular to c, with 99% of its kinetic energy on Nd (51% on Nd2 and 47% on Nd1); and the lowest mode of the waves that double the cell, at the zone-boundary point q = (0, 0, 1), is 87 cm⁻¹, moving the atoms mostly perpendicular to c, with 87% of its kinetic energy on Nd (47% on Nd1 and 40% on Nd2). A mode can be low because its atoms are heavy, so these shares needn't show which atom is held most loosely.", "A separate calculation of its harmonic spectrum, by frozen waves, found no imaginary mode at its own wavevectors."]}, "run_times": {"this_property": ["Drawing of randomly displaced supercells: 1 s on 4 vCPUs (Intel Xeon).", "Our DFT code, r²SCAN single point, 132 runs: from 9 s (21 atoms, 20 k-points) to 34 s (35 atoms, 15 k-points) on 4 vCPUs, summing to 42 min.", "Our DFT code, r²SCAN single point, 20 runs: from 7 s (21 atoms, 60 k-points) to 19 s (35 atoms, 56 k-points) on 16 vCPUs (AMD EPYC), summing to 3.6 min.", "Our DFT code, r²SCAN DFPT permittivity and Born charges with their ground state (7 atoms, 243 k-points, 400-point k-mesh for the field's response in a reduced basis, 1,176-point k-mesh for the sum of the electric susceptibility): 2.7 min on 4 vCPUs (Intel Xeon).", "phono3py and FourPhonon, phonon Boltzmann transport with three-phonon scattering and randomly sampled four-phonon processes, after a fit of force constants to given forces (7 atoms, 1,690 three-phonon q-points): 5.0 min on 16 vCPUs (Intel Xeon).", "Together these used 5.3 vCPU-hours."]}}